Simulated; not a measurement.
{"formula": "CrZrTaO6", "space_group": "P4_2nm", "property": "lattice thermal conductivity", "of": {"temperature_K": 600}, "method": {"name": "the phonons' Boltzmann equation with three-phonon, four-phonon and isotope scattering but none by spins, and wave-like tunnelling between branches, on forces from r²SCAN+U", "program": "The DFT code, phono3py 4.13 and FourPhonon 1.3, with our own scripts for the force constants", "known_error": "In our test of r²SCAN near 300 K on 7 crystals with such strongly damped phonons, it was typically a factor of 1.4 from the measured value, and mostly too low. None of those was a metal or a magnet, or held hydrogen."}, "notes": ["The crystal is taken as perfectly ordered, and any mixing of its elements on one kind of site, as in a solid solution, would usually lower the conductivity, and greatly if their masses differ widely.", "The conductivity is a mean over directions, for the perfect lattice as it is at 0 K, whether or not that survives to this temperature.", "The force constants were fitted to the forces in 40 randomly displaced supercells, with Born charges found by perturbation theory with PBEsol+U, on the crystal as relaxed in that, with a U of 2.8 eV on Cr.", "The strongest bonds set the cubic forces' share, which says little of a loosely held atom.", "The carriers' medians are weighted by the heat that each mode carries, and that of the free path needn't be the product of the other two. These medians follow whichever modes still carry the heat, so more scattering can raise them.", "Branches are counted from the lowest at each wavevector.", "The phonons' mesh has 405 wavevectors, and a listed mode's share of the heat is that of all its equivalent wavevectors together. The modes nearest Γ also stand for the longer waves that the mesh misses, so their shares, and those of the lowest frequencies, depend on the mesh.", "Tunnelling between branches is in the conductivity, and is left out of the shares of the heat and of the medians.", "The heat capacity and the diffusivity too are the vibrations' alone.", "Wavevectors q are in the reciprocal axes of the conventional cell.", "The values leave out spin–orbit coupling.", "The remaining notes are on the crystal's structure and ground state.", "In our tests on oxides, the gap in r²SCAN with a U missed measured ones by 0.5 eV on average, and was about as often too wide as too narrow.", "r²SCAN+U can choose the wrong magnetic order, or give one to a crystal that really has none."], "caution": "Some of these results are doubtful; see the notes after them.", "structure": {"cell": {"a": 4.723, "c": 9.304}, "sites": [["Cr", "2a", 0, 0, 0], ["Zr", "2a", 0, 0, 0.3306], ["Ta", "2a", 0, 0, 0.6658], ["O", "4c", 0.1876, 0.1876, 0.833], ["O", "4c", 0.1988, 0.1988, 0.5095], ["O", "4c", 0.2008, 0.2008, 0.161]], "relaxed_in": "r²SCAN+U (U = 1 eV on Cr)", "starting_structure": "a calculated one from the Alexandria database"}, "values": {"conductivity_W_per_m_K": 4.4, "conductivity_by_axis_W_per_m_K": {"a": 4.3, "b": 4.3, "c": 4.6}, "isotopically_pure_conductivity_W_per_m_K": 4.5, "conductivity_in_100_nm_grains_W_per_m_K": 3.4, "frequency_below_which_heat_is_carried_in_100_nm_grains_cm-1": {"50%": 86, "90%": 277}, "percent_of_heat_by_the_lowest_three_branches_in_100_nm_grains": 48, "lattice_thermal_diffusivity_mm2_per_s": 1.3, "isochoric_heat_capacity_MJ_per_m3_K": 3.31, "heat_carriers": {"median_free_path_nm": 21, "median_speed_km_per_s": 3.4, "median_lifetime_ps": 3.9, "percent_of_heat_capacity_that_carries_half_the_heat": 0.42}, "frequency_below_which_heat_is_carried_cm-1": {"50%": 77, "90%": 234}, "percent_of_heat_by_frequency_cm-1": {"0 to 50": 32, "50 to 100": 38, "100 to 150": 12, "150 to 200": 5, "200 to 250": 4, "250 to 300": 3, "300 to 350": 2, "over 350": 4}, "percent_of_heat_by_branch": {"1": 23, "2": 17, "3": 19, "4": 6, "5": 15, "6": 2, "7 to 54": 19}, "modes_that_carry_the_most_heat": [{"branch": 1, "at": "q = (1/9, 0, 0)", "equivalent_wavevectors": 4, "frequency_cm-1": 30, "speed_km_per_s": 3.7, "lifetime_ps": 52, "percent_of_heat": 7.4}, {"branch": 3, "at": "q = (0, 0, 1/5)", "equivalent_wavevectors": 2, "frequency_cm-1": 59, "speed_km_per_s": 8.0, "lifetime_ps": 21, "percent_of_heat": 6.2}, {"branch": 5, "at": "q = (1/9, 0, 1/5)", "equivalent_wavevectors": 8, "frequency_cm-1": 77, "speed_km_per_s": 7.1, "lifetime_ps": 7.0, "percent_of_heat": 5.9}, {"branch": 3, "at": "q = (1/9, 0, 0)", "equivalent_wavevectors": 4, "frequency_cm-1": 50, "speed_km_per_s": 6.2, "lifetime_ps": 13, "percent_of_heat": 5.1}, {"branch": 1, "at": "q = (1/9, 0, 1/5)", "equivalent_wavevectors": 8, "frequency_cm-1": 39, "speed_km_per_s": 3.5, "lifetime_ps": 18, "percent_of_heat": 3.6}, {"branch": 2, "at": "q = (1/9, 0, 0)", "equivalent_wavevectors": 4, "frequency_cm-1": 44, "speed_km_per_s": 5.4, "lifetime_ps": 8.9, "percent_of_heat": 2.6}, {"branch": 2, "at": "q = (0, 0, 1/5)", "equivalent_wavevectors": 2, "frequency_cm-1": 27, "speed_km_per_s": 3.5, "lifetime_ps": 42, "percent_of_heat": 2.4}, {"branch": 1, "at": "q = (0, 0, 1/5)", "equivalent_wavevectors": 2, "frequency_cm-1": 27, "speed_km_per_s": 3.5, "lifetime_ps": 42, "percent_of_heat": 2.4}], "heat_capacity_weighted_anharmonic_linewidth_percent_of_frequency": 4.7, "cubic_forces_at_classical_thermal_displacements_percent_of_harmonic": 20, "four_phonon_percent_of_heat_carrying_phonons_scattering": 12, "tunnelling_percent_of_conductivity": 17}, "ground_state": {"method": "r²SCAN+U", "program": "dft", "energy_above_hull_meV_per_atom": 32, "magnetic_order": "antiferromagnetic"}, "notes_on_the_results": {"notes": ["The forces are those of the antiferromagnetic state that was calculated, at 0 K. Its spins then have less symmetry than the crystal, so the fit averages the force constants over their domains, and misses the harmonic forces by 1.1%. Heat that the spins carry is left out, and so is their scattering of phonons. That scattering would lower the lattice's part, above all where the spins are disordered. In our test at 300 K, MnF₂, MnO and MnTe, and NiO and Fe₂O₃ with a U, came out at 0.7 to 1.4 times their measured conductivities, but Cr₂O₃ at 3.4 times.", "The conductivity would be 11% higher without four-phonon scattering, and 1% lower in the relaxation-time approximation.", "Our own correction for the longest sound waves, which phono3py's mesh samples poorly, gives 15% of the conductivity.", "The grains' walls are taken to scatter every phonon. The conductivity in grains includes 0.77 W/(m K) of tunnelling, which was calculated again with the walls' scattering added to the modes' widths.", "Tunnelling isn't calculated again for the mean values without four-phonon scattering and with one isotope of each element, but is held at 0.77 W/(m K).", "By the fitted force constants, the lowest optical mode at Γ is 60 cm⁻¹, moving the atoms mostly perpendicular to c, with 58% of its kinetic energy on Ta and 39% on Zr; and the lowest mode of the waves that double the cell, at M, is 48 cm⁻¹, moving the atoms mostly perpendicular to c, with 47% of its kinetic energy on Ta and 45% on Zr. A mode can be low because its atoms are heavy, so these shares needn't show which atom is held most loosely.", "At 600 K its phonons are strongly damped. Heat then also shifts their frequencies, which is left out, and can change the value by a third or more.", "A separate calculation of its harmonic spectrum, by frozen waves, found no imaginary mode at its own wavevectors."]}, "run_times": {"this_property": ["Drawing of randomly displaced supercells: 3 s on 4 vCPUs (AMD EPYC).", "r²SCAN+U single point, 44 runs (spin-polarised): from 23 s (108 atoms, 3 k-points) to 92 s (180 atoms, 4 k-points) on 16 vCPUs (AMD EPYC), summing to 35 min.", "PBEsol+U single point (36 atoms, 24 k-points, spin-polarised): 31 s on 4 vCPUs (AMD EPYC).", "PBEsol+U single point (36 atoms, 90 k-points, spin-polarised): 24 s on 16 vCPUs (AMD EPYC).", "PBEsol+U relaxation (36 atoms, 24 k-points, spin-polarised, 6 steps): 18 s on 16 vCPUs (AMD EPYC).", "PBEsol+U single point with band energies, 3 runs (36 atoms, 90 k-points, spin-polarised): from 33 s (bands at 20 k-points) to 71 s (bands at 75 k-points) on 16 vCPUs (AMD EPYC), summing to 2.4 min.", "PBEsol+U DFPT permittivity and Born charges with their ground state (36 atoms, 32 k-points, further k-points of its own for the field's response, spin-polarised): 68 s on 16 vCPUs (AMD EPYC).", "phono3py and FourPhonon, phonon Boltzmann transport with three-phonon scattering and randomly sampled four-phonon processes, after a fit of force constants to given forces (18 atoms, 405 three-phonon q-points): 4.6 min on 16 vCPUs (AMD EPYC).", "Together these used 12 vCPU-hours."]}}